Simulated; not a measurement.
{"formula": "YRhIn", "space_group": "P-62m", "property": "orbital make-up of the electronic states", "method": {"name": "r²SCAN, with Löwdin's projections of the states", "program": "our DFT code", "known_error": "In our tests on 61 crystals, our DFT code and VASP agreed within 0.05 eV on a centre and 1 point on a share nine times in ten, but another choice of orbitals often changes a share by 10 to 60% of itself, and typically moves a centre by 0.1 eV, or by 0.3 for an early metal's d and 0.7 for a metal's p."}, "notes": ["Our DFT code projects the states on free atoms' orbitals, made orthogonal by Löwdin's method, and our own script averages over energy, so counts and shares are approximate.", "A shell's centre is the mean energy of the middle 80% of its filled states, over all its element's atoms, and its marks are the means around their 10% and 90% points. Its count includes its share of the bonds, so a formally empty shell has one too.", "Energies are from the Fermi level, and states are counted down to −12 eV, or −17 for Y 4d, In 5s and In 5p. A shell may have gaps between its marks, so its centre is a mean and needn't be a level. Weight in a distant band can pull a mark far out, and the centre too.", "Densities of states are of both spins, and are converged to about 5%, except beside narrow peaks and in dips. Those at the Fermi level are averaged over about 0.1 eV, so beside a steep edge they take in its tail.", "The rest of the states lies in shells that aren't named, such as most elements' outer s, or in no orbital, as between the atoms. Most metals' empty p shells aren't projected on, so their neighbours' counts and shares take in part of that weight.", "The d shell of Y is wide enough to take in part of the neighbours' states, so its weight in the filled states and at the Fermi level can be too high.", "These states are calculated without spin–orbit coupling, which would split In 5p.", "The remaining notes are on the crystal's structure and ground state.", "A real form can lie above another if it is made at high pressure or temperature. DFT can also misrank two forms, as r²SCAN puts rutile above anatase, and hcp Co above bcc."], "caution": "The crystal's structure or ground state is in some doubt; see the notes after the results.", "structure": {"cell": {"a": 7.499, "c": 3.902}, "sites": [["Y", "3f", 0.4073, 0, 0], ["Rh", "1a", 0, 0, 0], ["Rh", "2d", "1/3", "2/3", 0.5], ["In", "3g", 0.744, 0, 0.5]], "relaxed_in": "r²SCAN", "starting_structure": "a calculated one from the Materials Project"}, "values": {"filled_shells": {"Y 4d": {"electrons_per_atom": 2.0, "centre_eV": -2.31, "lower_mark_eV": -5.3, "upper_mark_eV": -0.4}, "Rh 4d": {"electrons_per_atom": 8.5, "centre_eV": -2.22, "lower_mark_eV": -3.3, "upper_mark_eV": -1.2}, "In 5s": {"electrons_per_atom": 1.1, "centre_eV": -5.99, "lower_mark_eV": -7.7, "upper_mark_eV": -2.1}, "In 5p": {"electrons_per_atom": 2.1, "centre_eV": -2.59, "lower_mark_eV": -5.3, "upper_mark_eV": -0.4}}, "states_at_the_fermi_level_per_eV_per_atom": 0.59, "mean_states_per_eV_per_atom_in_ranges_from_the_fermi_level": {"−1.5 to 0 eV": 0.62, "−0.3 to 0 eV": 0.58, "0 to 0.3 eV": 0.61, "0 to 1.5 eV": 0.52}, "shares_at_the_fermi_level_percent": {"Y 4d": 35, "In 5p": 31, "Rh 4d": 24, "In 5s": 2, "the rest": 8}, "states_at_the_fermi_level_per_eV_per_atom_of_its_element": {"Y 4d": 0.62, "Rh 4d": 0.42, "In 5s": 0.037, "In 5p": 0.55}}, "ground_state": {"method": "r²SCAN", "program": "our DFT code", "energy_above_hull_meV_per_atom": 6, "magnetic_order": "none"}, "notes_on_the_results": {"notes": ["Within 1.5 eV of the Fermi level the density of states, per eV and atom and averaged over about 0.1 eV, is highest (0.91) at +0.40 eV. It stays above half of that from −0.68 to +0.78 eV. Within 1.5 eV of the Fermi level it is lowest (0.26) at +1.45 eV.", "The remaining notes are on the crystal's structure and ground state.", "The crystal lies 6 meV per atom above another structure of this formula, one built by analogy with a form of LuRhIn, in space group Pnma."]}, "run_times": {"this_property": ["Our DFT code, r²SCAN single point with density of states (9 atoms, 324 k-points, 1,700-point k-mesh for the density of states): 23 s on 16 vCPUs (AMD EPYC)."]}}